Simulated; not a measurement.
{"formula": "CuInHfS4", "space_group": "Imma", "property": "point defect", "of": {"defect": "In vacancy"}, "method": {"name": "HSE06 supercell at one k-point, with the atoms held where r²SCAN left them after a search in PBEsol, and corrected for its size", "program": "VASP 6.6.1, with our DFT code for the band gap and the permittivities, and pydefect 0.10.1 for the correction"}, "notes": ["Charges from +1 to −3 were calculated, in a supercell of 56 atoms whose images lie 10.4 Å apart. There, at one mean-value k-point, away from Γ, VASP relaxed 28 defect structures with PBEsol, and then, with r²SCAN, the best at each charge that the defect held. A relaxation stops, often at its first step in the second functional, once it is predicted to gain under 4 meV more in the first or 8 meV in the second, and that gain is counted. One that runs out of steps may have up to 50 meV left. The size correction (after Kumagai and Oba) uses a static permittivity of 16 to 31 by axis, from our DFT code's perturbation theory with r²SCAN. That functional gives this crystal a direct gap of only 0.54 eV, so the permittivity is a rough one, from a coarse k-mesh that avoids the points of high symmetry.", "At a charge of −1 or above, the vacancy's holes can bond the anions around it in many ways. So further starting structures brought those anions together, or moved one towards the empty site. The most promising new structures, if any, were also relaxed in r²SCAN, and count where it finds them clearly lower. A still lower one isn't ruled out.", "Only the nearest neighbours are listed, so longer bonds may be left out.", "The remaining notes are on the crystal's structure and ground state.", "r²SCAN puts Cu's and Ag's filled d levels too high, so such a compound's gap is typically 0.6 to 1.1 eV too narrow, and can close."], "values": {"host_band_gap_eV": 1.3, "stable_charges": [1, -1, -3], "further_charges_may_be_stable": true, "transition_levels": [{"charges": "+1/-1", "above_valence_band_eV": 0.56, "below_conduction_band_eV": 0.74}, {"charges": "-1/-3", "above_valence_band_eV": 0.6, "below_conduction_band_eV": 0.7}]}, "structure": {"cell": {"a": 7.321, "b": 7.398, "c": 10.643}, "sites": [["Cu", "4e", 0, 0.25, 0.6203], ["In", "4a", 0, 0, 0], ["Hf", "4c", 0.25, 0.25, 0.25], ["S", "8h", 0, 0.0093, 0.2546], ["S", "8i", 0.2469, 0.25, 0.0085]], "relaxed_in": "r²SCAN", "starting_structure": "a calculated one from the Alexandria database"}, "ground_state": {"method": "r²SCAN", "program": "our DFT code", "energy_above_hull_meV_per_atom": 26, "magnetic_order": "none"}, "notes_on_the_results": {"notes": ["VASP then ran HSE06 on five of the defect's structures and on the perfect cell, with the atoms held. Those are the states that were stable in r²SCAN or might become so, and the hybrid hasn't tested any other charge. The valence-band top is the perfect cell's highest level, moved by r²SCAN's step from its k-point to the true top, and the gap of 1.3 eV is HSE06's by our DFT code. These values leave out spin–orbit coupling, which hardly changes the ground state's gap.", "As the Fermi level rises through the gap, the defect's charge goes from +1 to −1, then −3. (+1/−1) lies 0.56 eV above the valence-band top and 0.74 eV below the conduction-band bottom. It takes more than one electron at once (negative U), and there the charge 0 lies 0.30 eV higher. (−1/−3) lies 0.60 eV above the valence-band top and 0.70 eV below the conduction-band bottom. It takes more than one electron at once (negative U), and there the charge −2 lies 0.15 eV higher.", "Counting from the valence-band top, the study from r²SCAN's energies, in the same gap, has (+1/−1) at 0.51 eV; (−1/−3) at 0.53 eV.", "At a charge of −3, its 6 nearest S (at first 2.59 to 2.71 Å away) move about 0.05 Å outwards. At a charge of −1, its 6 nearest S (at first 2.59 to 2.71 Å away) move by up to 0.1 Å outwards and 0.4 Å inwards, and two S have formed a bond of 2.15 Å. At a charge of +1, one S atom nearby moves 2.1 Å, into the empty site, and then has 2 S at 2.14 Å.", "The study in r²SCAN has these doubts, which the hybrid hasn't tested. With the Fermi level at the conduction-band bottom, Cu on In's site and a distant vacancy of Cu together cost 0.6 eV less, so there this vacancy may turn into such a pair. With the Fermi level at the valence-band top, Hf on In's site and a distant vacancy of Hf together cost 0.8 eV less, so there this vacancy may turn into such a pair."], "on_the_method": {"known_error": "This sort of defect wasn't checked systematically, but donors' levels deeper than 0.1 eV were 0.3 eV from measured ones on average, and anion vacancies' 0.5 eV."}}, "run_times": {"this_property": ["Our DFT code, r²SCAN single point (14 atoms, 45 k-points): 16 s on 4 vCPUs (Intel Xeon).", "Our DFT code, HSE06 single point (14 atoms, 4×4×4 k-mesh): 1.7 min on 16 vCPUs (Intel Xeon).", "Our DFT code, r²SCAN single point with band energies (14 atoms, 4×4×4 k-mesh, bands at 4 k-points): 14 s on 4 vCPUs (Intel Xeon).", "Our DFT code, r²SCAN DFPT permittivity and Born charges with their ground state (14 atoms, 3×3×3 k-mesh): 4.8 min on 16 vCPUs (Intel Xeon).", "Our DFT code, r²SCAN DFPT Γ-point phonons with their ground state (14 atoms, 3×3×3 k-mesh): 13 min on 16 vCPUs (Intel Xeon).", "pydefect, finite-size charge corrections, 35 runs: 1 to 3 s each on 4 vCPUs, summing to 75 s.", "Its runs, timed or not, include those on the perfect crystal, and the semilocal search for the defect's structures."]}}